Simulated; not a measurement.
{"formula": "Ru2HfGa", "space_group": "Fm-3m", "property": "optical response and colour of a metal", "method": {"name": "r²SCAN", "program": "dft", "known_error": "In our tests on 21 metals, its reflectance near 633 nm missed the measured one by 4 percentage points in the median, but by 19 to 28 in copper, TiN and AuAl₂, and in an earlier test by 38 in VN."}, "notes": ["The spectrum is that of independent particles, without local fields or spin–orbit coupling. The free electrons' damping isn't calculated, but taken as 0.1 eV. The transitions between bands are smeared by 0.1 eV, and their lifetimes, which would smooth peaks and dips, are left out.", "A reflectance is a flat surface's at normal incidence, and the colour is that of its mirror reflection in daylight. They and ε are means over polarisations. The film is free-standing and has that mean ε, and the sunlight is AM1.5G. The sphere is far smaller than the wavelength, and a value for a range is a mean over photon energy. The dip is the lowest clear local minimum from 390 to 750 nm, and its place is only rough.", "The lowest plasmon is taken as the first energy at which ε₁ rises through zero with an ε₂ under 2, or under 5 if that zero is sharp. The strongest peak of energy loss can lie far higher. Over 8 eV ε₁ often grazes zero, so the plasmon can be many eV wide, and another zero could have counted. Its energy hasn't been tested against measurement."], "structure": {"cell": {"a": 6.235}, "sites": [["Ru", "8c", 0.25, 0.25, 0.25], ["Hf", "4a", 0, 0, 0], ["Ga", "4b", 0.5, 0.5, 0.5]], "relaxed_in": "r²SCAN", "starting_structure": "a calculated one from the Materials Project"}, "values": {"unscreened_plasma_energy_of_free_electrons_eV": 4.6, "lowest_plasmon_eV": 15.26, "interband_onset_eV": null, "reflectance_percent": {"450 nm": 33, "550 nm": 52, "633 nm": 47, "650 nm": 45}, "permittivity_at_633_nm": {"ε1": 15, "ε2": 17}, "dip_in_reflectance": {"wavelength_nm": 450, "reflectance_percent": 33}, "interband_ε2": {"0.5 eV": 61, "0.75 eV": 9.8, "1 eV": 18, "1.25 eV": 8.8, "1.5 eV": 9.2, "2 eV": 18, "3 eV": 11, "5 eV": 16}, "colour_CIELAB": {"L*": 76, "a*": -10, "b*": 14, "C*": 17}, "sunlight_absorbed_by_an_opaque_piece_percent": 49, "daylight_through_a_10_nm_film_percent": 21, "absorption_of_a_small_sphere_in_water_um2_per_um3": {"400 to 700 nm": 11, "700 to 1350 nm": 8.0}, "mean_interband_ε2_from_800_to_2500_nm": 16}, "ground_state": {"method": "r²SCAN", "program": "dft", "energy_above_hull_meV_per_atom": 17, "magnetic_order": "none"}, "notes_on_the_results": {"notes": ["The mean ε₁ first rises through zero at 1.31 eV, but with an ε₂ of 9.3 that is too damped to count as a plasmon. The lowest zero that is sharp, or has little loss, is the plasmon at 15.26 eV.", "Up to 8 eV, the mean ε₂ of the transitions between bands has local peaks of 23 at 2.2 eV, 29 at 3.7 eV and 19 at 5.2 eV. It is already over 1 at 0.3 eV, the lowest energy that is looked at, so no onset is given. A clear window, in which it stays under 1 just above the plasmon, is looked for only where the plasmon lies under 5 eV.", "Between 0.5 and 5 eV, a small sphere of it in water absorbs with its most prominent peak at 2.64 eV, where its cross-section for each volume is 22 μm² per μm³ and ε is 1.4 + 11i. By 5 eV that cross-section has risen further, to 30. The sphere's plasmon needs ε₁ near −3.5 and a small ε₂."]}, "run_times": {"this_property": ["r²SCAN single point with independent-particle optics (4 atoms, 1,024 k-points, 71 bands, k·p interpolation between the k-points): 29 s on 4 vCPUs (Intel Xeon)."]}}